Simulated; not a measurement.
{"series": "Selective deposition: MoO₂Cl₂ [dichlorodioxomolybdenum], after aniline, on two surfaces. The first is each member in turn, and the second is amorphous HfO₂ with 6.7 OH per nm²", "what_changes": "the first surface", "about": "These values are gathered from the members' own records, and the series may have further members that aren't given here. A pair of members is compared in the methods that have both. The methods disagree on it if two put it in opposite orders, each by more than any stated margin, and it's otherwise too close to tell if one is within that margin. Signs are counted likewise. A percentage is null where the mean size is within the margin. Agreement between methods doesn't show that they're right.", "quantities": [{"quantity": "the inhibitor's binding energy on the first clean surface less that on the second, in eV, which is negative where the first binds it more strongly", "methods_and_checks": ["Plane-wave PAW DFT, on periodic slabs. Learned potentials quenched any glass and proposed the poses and paths, and r²SCAN+rVV10 refined the lowest, so it gives the structures, bond lengths and charges. The other functionals' energies are single points on those structures, with hybrids only where the slab has a gap. A lower pose or path may exist, and only a few sorts of first reaction were searched. This method's transition states missed our check against measurements: r²SCAN+rVV10 put 18 of 19, mostly of small molecules on silicon and metals, lower against the gas than experiments do, and was off by 0.38 eV on average (76% of their mean size, or 3.7 decades in a rate at 250 °C), and rev-vdW-DF2 by 0.30 eV (59%). A second check judged r²SCAN+rVV10's mean errors by pass marks that we fixed beforehand. Its measurements are mostly of small molecules, and its desorptions mostly of weakly bound ones, near 200 K. The 55 free-energy barriers to desorption from metals were 22% off, mostly too high, which passes, but is no better than guessing one value for all (rev-vdW-DF2 was 30% off, mostly too low, and misses). Without Au and Ag r²SCAN+rVV10's error is 32%, which would miss. The 31 on bare oxides and graphite were 18% off, which passes (rev-vdW-DF2 was 29% off, and misses). The 20 prefactors of desorption were 1.5 decades off, mostly too high, which only just passes, but is no better than guessing one value for all. The 16 free-energy barriers to a first reaction on metals were 26% off, mostly too low, which misses (rev-vdW-DF2 was 26% off, mostly too low, and misses). The 14 free-energy barriers to a layer's decomposition on metals were 51% off, mostly too high, which misses, and is no better than guessing one value for all (rev-vdW-DF2 was 50% off, and misses). The worst was four times too high, in a perfect layer that left its fragments no free site, and 3 more layers gave no value. The 10 chances that a precursor reacts at a collision were 4.2 decades off, too high in 8, which misses, and is no better than guessing one value for all (rev-vdW-DF2 was 4.0 decades off, too high in 8, and misses). About half of those references are our estimates from the dose that saturates a face, whereas the calculation is for its best site. The 12 chances that H₂ or CH₄ reacts at a collision with a metal were 1.6 decades off, too high in 12, which passes (rev-vdW-DF2 was 1.0 decades off, too high in 10, and passes). The 43 full layers' densities were 27% off, which misses. On metals the outcome was right for 42 of 43 molecules that react on heating, and 18 of 27 that leave whole, which misses. Another 5 of its slowest cases hadn't ended. No rate was checked for a precursor of Mo, Ru or Hf, on a native oxide, or for any precursor on a layer. These are calculated steps on ideal slabs, and no forecast of whether or where a film grows, even where the methods agree. A rule that we built on such steps called 22 of 50 published cases of selective deposition rightly (44%), where always saying “no selectivity” gets 25."], "members": [{"member": "Co(0001), with a full layer of H in fcc hollows", "r²SCAN+rVV10": 0.68, "rev-vdW-DF2": 0.56, "optB88-vdW": 0.64}, {"member": "Ge(100)-(2×1), with one H on each dimer atom", "note": "Our H-terminated Ge(100) is taken to keep all its H, but a dimer's loss of H₂ costs only 1.3 eV on average in r²SCAN+rVV10. So a hot face has some bare dimers, whose reactions are left out, and can outweigh those that are given.", "r²SCAN+rVV10": 1.01, "rev-vdW-DF2": 0.82, "optB88-vdW": 0.93, "HSE06-D3(BJ)": 1.03, "ωB97M-V": 1.03}, {"member": "Mo(110), with half a layer of O in threefold hollows (2×1)", "r²SCAN+rVV10": 0.02, "rev-vdW-DF2": -0.04, "optB88-vdW": 0.06}, {"member": "Ru(0001), with a full layer of H in fcc hollows", "r²SCAN+rVV10": 0.58, "rev-vdW-DF2": 0.5, "optB88-vdW": 0.6}, {"member": "Ru(0001), with a quarter layer of O in hcp hollows (2×2)", "r²SCAN+rVV10": -0.38, "rev-vdW-DF2": -0.37, "optB88-vdW": -0.23}, {"member": "Si(100)-(2×1), with one Cl on each dimer atom", "r²SCAN+rVV10": 1.01, "rev-vdW-DF2": 0.83, "optB88-vdW": 0.92, "HSE06-D3(BJ)": 1.12}, {"member": "Si(100)-(2×1), with one H on each dimer atom", "note": "Our H-terminated Si(100) is taken to keep all its H, but a dimer's loss of H₂ costs only 2.2 eV on average in r²SCAN+rVV10. So a hot face has some bare dimers, whose reactions are left out, and can outweigh those that are given.", "r²SCAN+rVV10": 1.02, "rev-vdW-DF2": 0.8, "optB88-vdW": 0.92, "HSE06-D3(BJ)": 1.06, "ωB97M-V": 1.03}, {"member": "Si(100)-(2×1), with one NH₂ and one H on each dimer, and every NH₂ on the same side of the row", "r²SCAN+rVV10": 0.75, "rev-vdW-DF2": 0.55, "optB88-vdW": 0.66, "HSE06-D3(BJ)": 0.8, "ωB97M-V": 0.82}, {"member": "Si(100)-(2×1), with one OH and one H on each dimer, and every OH on the same side of the row", "r²SCAN+rVV10": 0.63, "rev-vdW-DF2": 0.42, "optB88-vdW": 0.55, "HSE06-D3(BJ)": 0.7, "ωB97M-V": 0.72}, {"member": "Si(110), with one H on each top Si atom", "r²SCAN+rVV10": 0.91, "rev-vdW-DF2": 0.71, "optB88-vdW": 0.8, "HSE06-D3(BJ)": 0.96, "ωB97M-V": 0.92}, {"member": "Si₀.₅Ge₀.₅(100), with OH on each dimer's Si and H on its Ge, on alternate sides of the row", "r²SCAN+rVV10": 0.64, "rev-vdW-DF2": 0.46, "optB88-vdW": 0.56, "HSE06-D3(BJ)": 0.71, "ωB97M-V": 0.7}, {"member": "Si₀.₅Ge₀.₅(100)-(2×1), with one H on each dimer atom", "note": "Our H-terminated SiGe(100) is taken to keep all its H, but a dimer's loss of H₂ costs only 1.7 eV on average in r²SCAN+rVV10. So a hot face has some bare dimers, whose reactions are left out, and can outweigh those that are given.", "r²SCAN+rVV10": 1.0, "rev-vdW-DF2": 0.79, "optB88-vdW": 0.9, "HSE06-D3(BJ)": 1.02, "ωB97M-V": 1.01}, {"member": "TiN(111), with a full layer of F in the places of the next N", "r²SCAN+rVV10": 0.83, "rev-vdW-DF2": 0.74, "optB88-vdW": 0.77}, {"member": "TiN(111), with a full layer of NH in the places of the next N", "r²SCAN+rVV10": 0.8, "rev-vdW-DF2": 0.69, "optB88-vdW": 0.76}, {"member": "TiN(111), with a full layer of O in the places of the next N, and H on one O in three", "note": "Our oxidised TiN ends in a closed, ordered layer, in which each O is bonded to three Ti, with no terminal OH or open Ti. In r²SCAN+rVV10 at 250 °C, eight inhibitors reacted 3 to 26 decades more slowly on it than on our amorphous TiO₂, so a real, disordered oxide on TiN may be far more reactive.", "r²SCAN+rVV10": 0.49, "rev-vdW-DF2": 0.32, "optB88-vdW": 0.39}, {"member": "W(110), with half a layer of O in threefold hollows (2×1)", "r²SCAN+rVV10": 0.05, "rev-vdW-DF2": 0.0, "optB88-vdW": 0.11}, {"member": "amorphous MoO₃ with 4.1 OH per nm² (a model of molybdenum's native oxide)", "note": "Its binding on oxidised Mo has these doubts. In r²SCAN+rVV10 both the bound molecule and the face have gained spin, so an electron has probably moved between them, and the binding includes that. The bound molecule is an ion, with a Bader charge of +0.9 e and no bond to the face. D3's coefficients for Mo switch near these structures, by a step of about 0.18 eV for each such atom, so HSE06-D3(BJ)'s values are less sure.", "r²SCAN+rVV10": 0.27, "rev-vdW-DF2": 0.33, "optB88-vdW": 0.29, "HSE06-D3(BJ)": 0.18}, {"member": "amorphous WO₃ with 4.1 OH per nm² (a model of tungsten's native oxide)", "note": "Its binding on oxidised W has these doubts. D3's coefficients for W switch near these structures, by a step of about 0.13 eV for each such atom, so HSE06-D3(BJ)'s values are less sure.", "r²SCAN+rVV10": 0.31, "rev-vdW-DF2": 0.2, "optB88-vdW": 0.24, "HSE06-D3(BJ)": 0.42, "ωB97M-V": 0.43}, {"member": "bare C54-TiSi₂(001)", "note": "Its binding on TiSi₂(001) has these doubts. The face has rearranged under the bound molecule, in that 3 of its Si–Si and 2 of its Ti–Si bonds parted. The binding includes that, and no barrier to it was searched for.", "r²SCAN+rVV10": -0.35, "rev-vdW-DF2": -0.35, "optB88-vdW": -0.29}, {"member": "bare Co(0001)", "r²SCAN+rVV10": -0.69, "rev-vdW-DF2": -0.62, "optB88-vdW": -0.2}, {"member": "bare CoSi₂(111), ending in a Si–Co–Si trilayer", "r²SCAN+rVV10": 0.1, "rev-vdW-DF2": 0.14, "optB88-vdW": 0.34}, {"member": "bare Cu(100)", "r²SCAN+rVV10": -0.03, "rev-vdW-DF2": 0.25, "optB88-vdW": 0.51}, {"member": "bare Cu(110)", "r²SCAN+rVV10": -0.3, "rev-vdW-DF2": -0.04, "optB88-vdW": 0.18}, {"member": "bare Cu(111)", "r²SCAN+rVV10": 0.22, "rev-vdW-DF2": 0.32, "optB88-vdW": 0.46}, {"member": "bare Ir(111)", "r²SCAN+rVV10": -1.52, "rev-vdW-DF2": -1.23, "optB88-vdW": -0.71}, {"member": "bare Mo(110)", "r²SCAN+rVV10": -2.07, "rev-vdW-DF2": -1.97, "optB88-vdW": -1.52}, {"member": "bare NiAl(110)", "r²SCAN+rVV10": 0.3, "rev-vdW-DF2": 0.2, "optB88-vdW": 0.35}, {"member": "bare NiSi(010), in the setting Pnma, whose b is the shortest axis", "r²SCAN+rVV10": -0.89, "rev-vdW-DF2": -0.74, "optB88-vdW": -0.4}, {"member": "bare Pt(111)", "note": "Its binding on Pt(111) has these doubts. The program warned of the electronic state or energy of the bound molecule (unconfirmed nonmagnetic state).", "r²SCAN+rVV10": -1.27, "rev-vdW-DF2": -0.99, "optB88-vdW": -0.58}, {"member": "bare Rh(111)", "r²SCAN+rVV10": -1.85, "rev-vdW-DF2": -1.66, "optB88-vdW": -1.2}, {"member": "bare Ru(0001)", "r²SCAN+rVV10": -2.08, "rev-vdW-DF2": -1.85, "optB88-vdW": -1.33}, {"member": "bare Ru(10-10)", "r²SCAN+rVV10": -1.76, "rev-vdW-DF2": -1.7, "optB88-vdW": -1.2}, {"member": "bare TiN(100)", "r²SCAN+rVV10": 0.05, "rev-vdW-DF2": 0.02, "optB88-vdW": 0.11}, {"member": "bare W(110)", "r²SCAN+rVV10": -2.28, "rev-vdW-DF2": -2.02, "optB88-vdW": -1.49}, {"member": "bare WC(0001), ending in W", "r²SCAN+rVV10": -1.91, "rev-vdW-DF2": -1.95, "optB88-vdW": -1.5}, {"member": "bare cubic TaN(100), distorted", "note": "Its binding on TaN(100) has these doubts. The single point of the bound molecule has a force of 0.13 eV/Å, where the run that made its structure had 0.02. That run had no spin, and the single point has moments. Our TaN(100) has only three planes, which may be too few. ", "r²SCAN+rVV10": -0.98, "rev-vdW-DF2": -0.95, "optB88-vdW": -0.72}, {"member": "bare tetragonal W₂N(001), of the β-Mo₂N type", "r²SCAN+rVV10": -2.13, "rev-vdW-DF2": -1.87, "optB88-vdW": -1.56}, {"member": "wurtzite CoO(0001) with 5.7 bridging OH per nm² (a model of cobalt's native oxide)", "note": "Its binding on oxidised Co has these doubts. The face has rearranged under the bound molecule, in that 1 of its Co–O bonds parted. The binding includes that, and no barrier to it was searched for. On the cobalt oxide, rev-vdW-DF2 and optB88-vdW nearly close the slab's gap (to 0.1 and 0.2 eV, against 0.9 in r²SCAN+rVV10 and 2.6 in HSE06-D3(BJ)), so their values there deserve less trust. For two layers' loss by heat they put the products 0.4 to 1.1 eV (18 to 36%) below r²SCAN+rVV10's, where HSE06-D3(BJ) put them 0.3 eV above.", "r²SCAN+rVV10": -0.08, "rev-vdW-DF2": -0.25, "optB88-vdW": -0.16, "HSE06-D3(BJ)": 0.04}, {"member": "θ-TaN(0001), with a full layer of NH in the places of the next N", "note": "Its binding on NH-covered TaN has these doubts. The single point of the bound molecule has a force of 0.16 eV/Å, where the run that made its structure had 0.03. That run had no spin, and the single point has moments.", "r²SCAN+rVV10": 0.78, "rev-vdW-DF2": 0.68, "optB88-vdW": 0.76}], "agreement": {"margin": 0.05, "all methods": {"on_each_member's_sign": {"agree": 33, "disagree": 1, "too_close_to_tell": 5}, "on_each_pair's_order": {"agree": 667, "disagree": 23, "too_close_to_tell": 51}}, "rev-vdW-DF2 against r²SCAN+rVV10": {"on_each_member's_sign": {"agree": 34, "disagree": 0, "too_close_to_tell": 5}, "on_each_pair's_order": {"agree": 685, "disagree": 9, "too_close_to_tell": 47}, "mean_difference": -0.00385, "mean_absolute_difference_as_percent_of_the_mean_size": 16.6, "mean_absolute_difference_in_changes_between_members_as_percent_of_their_mean_size": 15.9}, "optB88-vdW against r²SCAN+rVV10": {"on_each_member's_sign": {"agree": 34, "disagree": 1, "too_close_to_tell": 4}, "on_each_pair's_order": {"agree": 671, "disagree": 19, "too_close_to_tell": 51}, "mean_difference": 0.201, "mean_absolute_difference_as_percent_of_the_mean_size": 30.6, "mean_absolute_difference_in_changes_between_members_as_percent_of_their_mean_size": 28.5}, "HSE06-D3(BJ) against r²SCAN+rVV10": {"on_each_member's_sign": {"agree": 10, "disagree": 0, "too_close_to_tell": 1}, "on_each_pair's_order": {"agree": 47, "disagree": 0, "too_close_to_tell": 8}, "mean_difference": 0.0518, "mean_absolute_difference_as_percent_of_the_mean_size": 9.8, "mean_absolute_difference_in_changes_between_members_as_percent_of_their_mean_size": 15.2}, "ωB97M-V against r²SCAN+rVV10": {"on_each_member's_sign": {"agree": 8, "disagree": 0}, "on_each_pair's_order": {"agree": 24, "disagree": 0, "too_close_to_tell": 4}, "mean_difference": 0.0487, "mean_absolute_difference_as_percent_of_the_mean_size": 6.2, "mean_absolute_difference_in_changes_between_members_as_percent_of_their_mean_size": 17.1}}}]}